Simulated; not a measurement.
{"formula": "BiSb2Te4", "space_group": "R-3m", "property": "one free layer's structure and bands, and the energy to peel it off the crystal", "method": {"name": "r²SCAN+rVV10", "program": "dft", "known_error": "In our tests its exfoliation energies lay within the wide scatter of measurements for three crystals and 35% under the one measurement for a fourth, and of gapless layers only graphene has been compared, whose work function it put 0.3 eV too low."}, "notes": ["The layer's values leave out spin–orbit coupling.", "The shortest contact between the crystal's layers is Te–Te.", "The layer was relaxed with about 14 Å of vacuum between its images, keeping its symmetry, and wasn't tested for distortions or unstable vibrations. Its cell is converged to about 0.3% by its stress, with any steps made between relaxations in fixed cells.", "The space group and the ground state are the bulk crystal's, as are the sizes of the errors in the later notes, though their warnings about the method hold for the layer too."], "values": {"exfoliation_energy_meV_per_Å2": 22.5, "exfoliation_energy_meV_per_atom": 57, "layer_band_gap_eV": 0.0, "layer_states_at_fermi_level_per_eV_per_atom": 0.65, "layer_work_function_eV": 4.28, "layer_magnetic_order": "none", "layer_thickness_between_outermost_nuclei_Å": 10.64, "layer_strain_when_freed_percent": -1.1, "layer_spacing_in_the_crystal_Å": 13.05, "shortest_contact_between_layers_Å": 3.65}, "structure": {"free_layer": {"layer_group_in_its_standard_setting": "p-3m1", "cell": {"a": 4.459, "b": 4.459, "gamma": 120.0}, "columns": ["element", "x", "y", "height_Å"], "atoms": [["Bi", 0.0, 0.0, 0.0], ["Sb", 0.6667, 0.3333, -3.807], ["Sb", 0.3333, 0.6667, 3.807], ["Te", 0.0, 0.0, -5.321], ["Te", 0.3333, 0.6667, -1.825], ["Te", 0.6667, 0.3333, 1.825], ["Te", 0.0, 0.0, 5.321]], "relaxed_in": "r²SCAN+rVV10"}, "bulk_crystal": {"cell": {"a": 4.507, "c": 39.151}, "sites": [["Bi", "3a", 0, 0, 0], ["Sb", "6c", 0, 0, 0.4283], ["Te", "6c", 0, 0, 0.134], ["Te", "6c", 0, 0, 0.2875]], "relaxed_in": "r²SCAN+rVV10", "starting_structure": "a calculated one from the Alexandria database"}}, "ground_state": {"method": "r²SCAN+rVV10", "program": "dft", "energy_above_hull_meV_per_atom": 78, "magnetic_order": "none"}, "run_times": {"this_property": ["r²SCAN+rVV10 single point, 6 runs (7 atoms, 720 k-points): 14 to 18 s each on 16 vCPUs (AMD EPYC), summing to 97 s.", "r²SCAN+rVV10 single point, 2 runs (7 atoms, cell with vacuum): 11 s (169 k-points) and 13 s (144 k-points) on 4 vCPUs (AMD EPYC).", "r²SCAN+rVV10 relaxation in a fixed cell, 3 runs (7 atoms, 144 k-points, cell with vacuum): from 7 s (5 steps) to 10 s (6 steps) on 16 vCPUs (AMD EPYC), summing to 25 s.", "r²SCAN+rVV10 single point with band energies (7 atoms, 169 k-points, bands at 77 k-points, cell with vacuum): 12 s on 16 vCPUs (AMD EPYC).", "Together these used 37 vCPU-minutes."]}}